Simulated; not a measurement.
{"formula": "In2Te2Se", "space_group": "Cc", "property": "point defect", "of": {"defect": "Te on Se's site"}, "method": {"name": "DD-RSH-CAM supercell at one k-point, with the atoms held where r²SCAN+rVV10 left them after a search in PBEsol, and corrected for its size", "program": "VASP 6.6.1, with our DFT code for the band gap and the permittivities, and pydefect 0.10.1 for the correction", "known_error": "This sort of defect wasn't checked systematically, but donors' levels deeper than 0.1 eV were 0.4 eV from measured ones on average, and anion vacancies' 0.2 eV."}, "notes": ["Charges from +2 to −2 were calculated, in a supercell of 50 atoms whose images lie 12.2 Å apart. There, at one mean-value k-point, away from Γ, VASP relaxed 18 defect structures with PBEsol, and then, with r²SCAN+rVV10, the best at each charge that the defect held. A relaxation stops, often at its first step in the second functional, once it is predicted to gain under 4 meV more in the first or 8 meV in the second, and that gain is counted. One that runs out of steps may have up to 50 meV left. The size correction (after Kumagai and Oba) uses a static permittivity of 10.8 to 15.1 by axis.", "An electron that might trap itself beside it wasn't sought. Only the nearest neighbours are listed, so longer bonds may be left out.", "The remaining notes are on the crystal's structure and ground state.", "The gap in r²SCAN+rVV10 is typically 20 to 30% too narrow, by our tests.", "With spin–orbit coupling a gap in r²SCAN+rVV10 is usually too narrow, so it needn't be nearer the real one than the gap without."], "values": {"host_band_gap_eV": 1.94, "stable_charges": [1, 0], "transition_levels": [{"charges": "+1/0", "above_valence_band_eV": 0.2, "below_conduction_band_eV": 1.74}]}, "structure": {"cell": {"a": 7.445, "b": 12.829, "c": 7.536, "beta": 109.44}, "sites": [["In", "4a", 0, 0.0895, 0], ["In", "4a", 0.046, 0.2575, 0.5094], ["Te", "4a", 0.1494, 0.2773, 0.9034], ["Te", "4a", 0.1939, 0.076, 0.3937], ["Se", "4a", 0.1397, 0.4185, 0.3629]], "relaxed_in": "r²SCAN+rVV10", "starting_structure": "a calculated one, made by putting other elements into a structure from the Materials Project or the Crystallography Open Database and relaxing it with the learned potential PET-OMat"}, "ground_state": {"method": "r²SCAN+rVV10", "program": "our DFT code", "energy_above_hull_meV_per_atom": 11, "magnetic_order": "none"}, "notes_on_the_results": {"notes": ["VASP then ran DD-RSH-CAM on three of the defect's structures and on the perfect cell, with the atoms held. Those are the states that were stable in r²SCAN or might become so, and the hybrid hasn't tested any other charge. The valence-band top is the perfect cell's highest level, moved by r²SCAN's step from its k-point to the true top, and the gap of 1.9 eV is DD-RSH-CAM's by our DFT code. These values leave out spin–orbit coupling, which narrows the ground state's gap by 0.17 eV. DD-RSH-CAM's share of exact exchange falls from 100% at short range to 12% at long range, which is the inverse of the crystal's electronic permittivity, and is half way between at 0.4 Å.", "As the Fermi level rises through the gap, the defect's charge goes from +1 to 0. (+1/0) lies 0.20 eV above the valence-band top and 1.74 eV below the conduction-band bottom. No negative state was found to be stable in the gap (though the crossing (0/−2) lies only 0.40 eV inside the conduction band).", "Counting from the valence-band top, the study from r²SCAN+rVV10's energies, in HSE06's gap of 1.7 eV, has no level in the gap.", "At a charge of 0, it has 2 In at 2.73 Å, where Se had 2 In at 2.54 Å. At a charge of +1, with one unpaired electron and 51% of the atoms' spin on one Te, it has 2 In at 2.77 Å, where Se had 2 In at 2.54 Å, and lies 0.3 Å off the site."]}, "run_times": {"this_property": ["Our DFT code, r²SCAN DFPT permittivity and Born charges with their ground state (10 atoms, 84 k-points, 288-point k-mesh for the density and further k-points of its own for the field's response): 2.4 min on 16 vCPUs (AMD EPYC).", "Our DFT code, RPA@r²SCAN dielectric matrix at one q-point with its ground state (10 atoms, 3 k-points, 1,416 empty bands, 150 eV screening cutoff): 56 s on 16 vCPUs (AMD EPYC).", "Our DFT code, DD-RSH-CAM single point (10 atoms, 60 k-points): 2.7 min on 32 vCPUs (AMD EPYC).", "Our DFT code, DD-RSH-CAM's screened stand-in single point with band energies (10 atoms, 60 k-points, bands at 3 k-points): 4.4 min on 32 vCPUs (Intel Xeon).", "Our DFT code, r²SCAN single point, 2 runs (10 atoms): 18 s (3×3×3 k-mesh) and 29 s (5×5×5 k-mesh) on 4 vCPUs.", "Our DFT code, r²SCAN single point with band energies, 3 runs (10 atoms): from 8 s (3×3×3 k-mesh, bands at 5 k-points) to 52 s (3×3×3 k-mesh, bands at 76 k-points) on 4 vCPUs, summing to 79 s.", "Our DFT code, HSE06 single point with band energies (10 atoms, 60 k-points, bands at 3 k-points): 2.7 min on 32 vCPUs (Intel Xeon).", "Our DFT code, r²SCAN DFPT Γ-point phonons, permittivity and Born charges with their ground state (10 atoms, 84 k-points, 135-point k-mesh for the density and further k-points of its own for the field's response): 7.0 min on 4 vCPUs (AMD EPYC).", "pydefect, finite-size charge corrections, 19 runs: 2 to 3 s each on 4 vCPUs (AMD EPYC), summing to 51 s.", "Its runs, timed or not, include those on the perfect crystal, and the semilocal search for the defect's structures."]}}